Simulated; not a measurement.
{"formula": "Tb2Mn3Cu9P7", "space_group": "P-6", "property": "optical response and colour of a metal", "method": {"name": "r²SCAN", "program": "our DFT code", "known_error": "In our tests on 21 metals, its reflectance near 633 nm missed the measured one by 4 percentage points in the median, but by 19 to 28 in copper, TiN and AuAl₂, and in an earlier test by 38 in VN."}, "notes": ["The spectrum is that of independent particles, without local fields or spin–orbit coupling. The free electrons' damping isn't calculated, but taken as 0.1 eV. The transitions between bands are smeared by 0.1 eV, and their lifetimes, which would smooth peaks and dips, are left out.", "A reflectance is a flat surface's at normal incidence, and the colour is that of its mirror reflection in daylight. They and ε are means over polarisations. The film is free-standing and has that mean ε, and the sunlight is AM1.5G. The sphere is far smaller than the wavelength, and a value for a range is a mean over photon energy.", "The remaining notes are on the crystal's structure and ground state.", "Tb is calculated as trivalent, with its 4f electrons held in the core, so their moment and levels are left out. Its PAW file is pslibrary's, regenerated with an added f projector that was set by agreement with VASP.", "r²SCAN can give a metal moments that are too large, or that the real one lacks, and can choose the wrong order."], "caution": "Some of these results are doubtful; see the notes after them.", "structure": {"cell": {"a": 9.529, "c": 3.78}, "sites": [["Tb", "1a", 0, 0, 0], ["Tb", "1d", "1/3", "2/3", 0.5], ["Mn", "3j", 0.4464, 0.2055, 0], ["Cu", "3j", 0.0959, 0.7219, 0], ["Cu", "3k", 0.0448, 0.2855, 0.5], ["Cu", "3k", 0.5004, 0.4495, 0.5], ["P", "1f", "2/3", "1/3", 0.5], ["P", "3j", 0.0826, 0.4596, 0], ["P", "3k", 0.2468, 0.2062, 0.5]], "relaxed_in": "r²SCAN", "starting_structure": "a measured one from the Crystallography Open Database"}, "values": {"unscreened_plasma_energy_of_free_electrons_eV": null, "polarisation_of_plasmon_and_onset": "none, as they are those of the mean ε", "lowest_plasmon_eV": null, "interband_onset_eV": null, "reflectance_percent": {"450 nm": 46, "550 nm": 50, "633 nm": 50, "650 nm": 50}, "permittivity_at_633_nm": {"ε1": 10, "ε2": 21}, "interband_ε2": {"0.5 eV": 14, "0.75 eV": 12, "1 eV": 17, "1.25 eV": 21, "1.5 eV": 24, "2 eV": 21, "3 eV": 15, "5 eV": 8.5}, "colour_CIELAB": {"L*": 76, "a*": -1, "b*": 3, "C*": 3}, "sunlight_absorbed_by_an_opaque_piece_percent": 51, "daylight_through_a_10_nm_film_percent": 22, "width_of_hyperbolic_range_eV": 0.0, "absorption_of_a_small_sphere_in_water_um2_per_um3": {"400 to 700 nm": 12, "700 to 1350 nm": 3.2}, "mean_interband_ε2_from_800_to_2500_nm": 17}, "ground_state": {"method": "r²SCAN", "program": "our DFT code", "energy_above_hull_meV_per_atom": 0, "magnetic_order_without_4f_moments": "ferrimagnetic", "kind_of_order_is_decided_in_this_method": false}, "notes_on_the_results": {"notes": ["In this method it is a semimetal, whose few free carriers depend on how the Fermi level is smeared. Their plasma energy comes out about 1.1 eV (0.8 across c and 1.5 along c), which is too rough to count as a value, and the plasmon gets none either.", "Up to 8 eV, the mean ε₂ of the transitions between bands has a local peak of 24 at 1.5 eV. It is already over 1 at 0.3 eV, the lowest energy that is looked at, so no onset is given.", "At 633 nm, depending on the polarisation, it reflects 51% across c and 47% along c, a contrast of 5 points by the unrounded values.", "The absorption of a small sphere of it in water has no strong, clear peak between 0.5 and 5 eV, but rises to 50 μm² per μm³ by 5 eV. The sphere's plasmon needs ε₁ near −3.5 and a small ε₂.", "From 6.45 eV to 6.67 eV, ε₁ is negative for one polarisation and positive for another, and that is the widest of several such stretches. But to count as hyperbolic it has to be larger in size than ε₂ in both, and no such range is 0.05 eV wide. Within that stretch it comes nearest at 6.53 eV, where ε is −0.24 + 8.5i across c and 0.29 + 7.8i along c.", "r²SCAN puts the filled d bands of Cu too high, so any transitions from them begin too low, in a true metal by some tenths of an eV. These are the figures of the magnetic order that is given, and can change much with that order. The plasma energy and colour can be far off if the moments are false. Its magnetic order, with its orbitals, has less symmetry than the structure, and so adds to any difference between polarisations. Domains, or warmth, would average that part out. The 4f electrons of Tb are held in the core, so every transition from or to them is missing.", "The remaining notes are on the crystal's structure and ground state.", "The magnetic order is undecided, since the lowest states are too close to rank with confidence.", "A non-collinear magnetic order, of which none was calculated, is likely to be lower.", "In its magnetic order, a distortion shifts atoms by up to 0.03 Å, which is averaged out in the structure that is given."]}, "run_times": {"this_property": ["Our DFT code, r²SCAN single point with independent-particle optics (21 atoms, 468 k-points, 256 bands, k·p interpolation between the k-points, spin-polarised): 9.3 min on 16 vCPUs (AMD EPYC)."]}}